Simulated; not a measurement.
{"series": "Exchange of hydroxide, oxide or water for HF, to give Ru(IV) with 1 × fluoride, at a net charge of q", "what_changes": "the net charge q, by protons", "about": "These values are gathered from the members' own records, and the series may have further members that aren't given here. A pair of members is compared in the methods that have both. The methods disagree on it if two put it in opposite orders, each by more than any stated margin, and it's otherwise too close to tell if one is within that margin. Signs are counted likewise. A percentage is null where the mean size is within the margin. Agreement between methods doesn't show that they're right.", "quantities": [{"quantity": "log₁₀ K of exchange, with 12 outer waters", "methods_and_checks": ["Single points in def2-TZVPD and SMD water, with any CCSD(T) in a local approximation (DLPNO) and near its basis limit, on B3LYP-D4's structures and vibrations of the lowest forms that a learned potential proposed, at 25 °C. Any CCSD(T) has ωB97M-V's outer waters. All methods share their arrangements, which scatter by about 6 kJ/mol a solute, so small differences between members may be chance. We found too few measured constants of this sort to check it. As a rough guide, this is the check of our binding constants. Against 553 binding constants that were measured, or follow from measured constants, ωB97M-V's values with 12 outer waters were 2.5 powers of ten off on average (50% of their mean size), with a mean error of +1.8."], "members": [{"member": "q = +2", "note": "[RuO(H₂O)₅]²⁺ + HF ⇌ [RuF(OH)(H₂O)₄]²⁺ + H₂O.", "ωB97M-V": -1.2, "PBE0-D3(BJ)": -1.3, "r²SCAN-D4": 0.1}, {"member": "q = 0", "note": "[Ru(OH)₄(H₂O)₂] + HF ⇌ [RuF(OH)₃(H₂O)₂] + H₂O.", "ωB97M-V": 2.5, "PBE0-D3(BJ)": 1.3, "r²SCAN-D4": 0.7}], "agreement": {"margin": 0.5, "all methods": {"on_each_member's_sign": {"agree": 1, "disagree": 0, "too_close_to_tell": 1}, "on_each_pair's_order": {"agree": 1, "disagree": 0}}, "PBE0-D3(BJ) against ωB97M-V": {"on_each_member's_sign": {"agree": 2, "disagree": 0}, "on_each_pair's_order": {"agree": 1, "disagree": 0}, "mean_difference": -0.65, "mean_absolute_difference_as_percent_of_the_mean_size": 35.1, "mean_absolute_difference_in_changes_between_members_as_percent_of_their_mean_size": 29.7}, "r²SCAN-D4 against ωB97M-V": {"on_each_member's_sign": {"agree": 1, "disagree": 0, "too_close_to_tell": 1}, "on_each_pair's_order": {"agree": 1, "disagree": 0}, "mean_difference": -0.25, "mean_absolute_difference_as_percent_of_the_mean_size": 83.8, "mean_absolute_difference_in_changes_between_members_as_percent_of_their_mean_size": 83.8}}}, {"quantity": "log₁₀ K of exchange, with no outer waters", "methods_and_checks": ["Single points in def2-TZVPD and SMD water, with any CCSD(T) in a local approximation (DLPNO) and near its basis limit, on B3LYP-D4's structures and vibrations of the lowest forms that a learned potential proposed, at 25 °C. Each species' form was chosen by ωB97M-V, allowing for outer waters, and so needn't be its lowest without them, or in another method. We found too few measured constants of this sort to check it. As a rough guide, this is the check of our binding constants. Against 553 binding constants that were measured, or follow from measured constants, ωB97M-V's values with no outer waters were 9.3 powers of ten off on average (185% of their mean size), with a mean error of +9.3."], "members": [{"member": "q = +2", "note": "[RuO(H₂O)₅]²⁺ + HF ⇌ [RuF(OH)(H₂O)₄]²⁺ + H₂O.", "ωB97M-V": -2.4, "PBE0-D3(BJ)": -1.7, "r²SCAN-D4": 0.7, "LC-ωPBE-D3(BJ)": -0.9}, {"member": "q = 0", "note": "[Ru(OH)₄(H₂O)₂] + HF ⇌ [RuF(OH)₃(H₂O)₂] + H₂O.", "ωB97M-V": 7.7, "PBE0-D3(BJ)": 7.4, "r²SCAN-D4": 7.9, "LC-ωPBE-D3(BJ)": 8.3}], "agreement": {"margin": 0.5, "all methods": {"on_each_member's_sign": {"agree": 1, "disagree": 1}, "on_each_pair's_order": {"agree": 1, "disagree": 0}}, "PBE0-D3(BJ) against ωB97M-V": {"on_each_member's_sign": {"agree": 2, "disagree": 0}, "on_each_pair's_order": {"agree": 1, "disagree": 0}, "mean_difference": 0.2, "mean_absolute_difference_as_percent_of_the_mean_size": 9.9, "mean_absolute_difference_in_changes_between_members_as_percent_of_their_mean_size": 9.9}, "r²SCAN-D4 against ωB97M-V": {"on_each_member's_sign": {"agree": 1, "disagree": 1}, "on_each_pair's_order": {"agree": 1, "disagree": 0}, "mean_difference": 1.65, "mean_absolute_difference_as_percent_of_the_mean_size": 32.7, "mean_absolute_difference_in_changes_between_members_as_percent_of_their_mean_size": 28.7}, "LC-ωPBE-D3(BJ) against ωB97M-V": {"on_each_member's_sign": {"agree": 2, "disagree": 0}, "on_each_pair's_order": {"agree": 1, "disagree": 0}, "mean_difference": 1.05, "mean_absolute_difference_as_percent_of_the_mean_size": 20.8, "mean_absolute_difference_in_changes_between_members_as_percent_of_their_mean_size": 8.9}}}, {"quantity": "the product's shortest bond from the centre to that ligand, in Å", "methods_and_checks": ["B3LYP-D4 in C-PCM water, with no outer waters. Each species' form was chosen by ωB97M-V, allowing for outer waters, and so needn't be its lowest without them, or in another method."], "members": [{"member": "q = +2", "note": "In [RuF(OH)(H₂O)₄]²⁺.", "B3LYP-D4": 1.903}, {"member": "q = 0", "note": "In [RuF(OH)₃(H₂O)₂].", "B3LYP-D4": 1.954}]}]}